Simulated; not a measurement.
{"formula": "Rb2GaNpCl6", "space_group": "P-1", "property": "magnetic ground state among collinear orders", "method": {"name": "r²SCAN+rVV10", "program": "dft", "known_error": "On compounds of Ce, Yb and the actinides in our tests, it told rightly whether a magnet has a net moment or is an antiferromagnet in 29 of 41, and gave moments to 30 of 43 that have no magnetic order."}, "notes": ["The moments are spins alone, and a site's is that within a sphere whose radius is about 0.4 of its atom's shortest bond.", "The values with spin–orbit coupling rest on a further run, with no atom moved and the spins started along c. All the others leave it out. A small change in an actinide's spin doesn't show that the coupling matters little.", "A partly filled 5f shell has several states in r²SCAN, and a calculation can end in one that is up to 0.1 eV per atom above the lowest, with another gap and another ranking of the magnetic orders.", "The moments on neptunium are the spins alone, without the orbital moment, which opposes the spin and is usually as large or larger. The real moments on neptunium, and their order, may be quite different, or they may vanish.", "r²SCAN puts the filled 5f levels of neptunium too high and the empty ones too low, so the real gap may be much wider than r²SCAN's, as it was by 1.5 to 2 eV in our tests of three dioxides.", "With spin–orbit coupling a gap in r²SCAN+rVV10 is usually too narrow, so it needn't be nearer the real one than the gap without."], "caution": "Some of these results are doubtful; see the notes after them.", "structure": {"cell": {"a": 7.904, "b": 7.651, "c": 7.351, "alpha": 116.91, "beta": 90.72, "gamma": 120.77}, "sites": [["Rb", "2i", 0.269, 0.4924, 0.7457], ["Ga", "1a", 0, 0, 0], ["Np", "1f", 0.5, 0, 0.5], ["Cl", "2i", 0.1739, 0.9616, 0.6465], ["Cl", "2i", 0.3097, 0.9549, 0.1542], ["Cl", "2i", 0.3151, 0.5149, 0.2812]], "relaxed_in": "r²SCAN+rVV10", "starting_structure": "a calculated one from the Alexandria database"}, "values": {"magnetic_order": "ferromagnetic", "kind_of_order_is_decided_in_this_method": false, "net_moment_μB_per_formula_unit": 4.0, "magnetisation_T": 0.14, "site_moments_μB": {"Np": 3.67}, "with_spin_orbit": {"sizes_of_spin_moments_μB": {"Np": 3.54}, "net_spin_moment_μB_per_formula_unit": 3.88}, "without_it_on_the_same_k_points": {"sizes_of_spin_moments_μB": {"Np": 3.67}, "net_spin_moment_μB_per_formula_unit": 4.0}}, "ground_state": {"method": "r²SCAN+rVV10", "program": "dft", "energy_above_hull_meV_per_atom": 116}, "notes_on_the_results": {"notes": ["By their coarse meshes of k-points, the list's energies can be several meV off.", "The magnetic order is undecided, since the lowest states are too close to rank with confidence. One of them has opposed spins and no net moment, and the values are for another.", "This is the lowest state found from 13 collinear starts. The list's distances and energies, per Np, are from rougher runs with fewer k-points, on the structure relaxed from parallel spins. With the full k-points, and relaxed only where that promised a gain, the best other state lies 0.1 meV per Np higher. The list leaves out further states, from +34 up."]}}